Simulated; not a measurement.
{"formula": "Sc3Ru4Ga", "space_group": "P4/mmm", "property": "Mössbauer parameters", "of": {"nucleus": "99Ru"}, "method": {"name": "r²SCAN", "program": "dft", "known_error": "In our tests its isomer shifts missed 11 measured ones by 0.06 mm/s on average, of a range of 1.9."}, "notes": ["The parameters are for atoms at rest. Velocities are for the γ ray of 89.4 keV. The coupling is eQVzz, for the excited level's tabulated quadrupole moment Q of +231 mb (Stone, IAEA, INDC(NDS)-0833, 2021). A site's number counts its element's sites in the structure's order.", "The isomer shift is against Ru metal, from the density at the nucleus by a straight line that is fitted to the measured shifts of 11 sites. Four of those are complex ions, which we calculated in salts of our own choice. We haven't compared this nucleus's calculated couplings with measured ones."], "structure": {"cell": {"a": 3.169, "c": 12.423}, "sites": [["Sc", "1a", 0, 0, 0], ["Sc", "2g", 0, 0, 0.2587], ["Ru", "2h", 0.5, 0.5, 0.1292], ["Ru", "2h", 0.5, 0.5, 0.3891], ["Ga", "1b", 0, 0, 0.5]], "relaxed_in": "r²SCAN", "starting_structure": "a calculated one from the Alexandria database"}, "values": {"sites": {"Ru1": {"isomer_shift_mm_per_s": -0.1, "quadrupole_coupling_mm_per_s": 0.08, "Vzz_1e21_V_per_m2": 1.07, "asymmetry": 0, "Vzz_axis": "along c"}, "Ru2": {"isomer_shift_mm_per_s": -0.41, "quadrupole_coupling_mm_per_s": null}}, "mean_isomer_shift_mm_per_s": -0.25}, "ground_state": {"method": "r²SCAN", "program": "dft", "energy_above_hull_meV_per_atom": 34, "magnetic_order": "none"}, "notes_on_the_results": {"notes": ["At Ru1, a coarser mesh of k-points changes the quadrupole coupling by 0.02 mm/s.", "At Ru2 the calculation gives a quadrupole coupling eQVzz of +0.01 mm/s, from Vzz = +0.181 along c (towards a neighbouring Ru) and η = 0 (a coarser mesh of k-points changes it by 0.02 mm/s), with Vzz in 10²¹ V/m². The mesh changes the quadrupole coupling by more than its size, so it isn't given as a value.", "By Löwdin's projections, Ru1's d orbitals hold 7.62 electrons, and dxy + dx²−y² − (dxz + dyz)/2 − dz² is 0.00, with z along the axis of Vzz; Ru2's d orbitals hold 7.53 electrons, and dxy + dx²−y² − (dxz + dyz)/2 − dz² is −0.05, with z along the axis of Vzz. These counts move charge from anions to cations, so they compare only between sites with like neighbours, and to about 0.03 electron. A positive imbalance makes Vzz more positive, but uneven p orbitals, which aren't counted, often outweigh it."]}, "run_times": {"this_property": ["r²SCAN single point with electric field gradients (8 atoms, 3,240 k-points): 18 s on 16 vCPUs (AMD EPYC).", "r²SCAN single point with electric field gradients (8 atoms, 1,536 k-points): 23 s on 4 vCPUs (AMD EPYC).", "r²SCAN single point (8 atoms, 676 k-points): 24 s on 4 vCPUs (AMD EPYC).", "Together these used 7.9 vCPU-minutes."]}}